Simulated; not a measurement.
{"formula": "Pb2MnO4", "space_group": "P-42_1c", "property": "relaxed structure and ground state", "method": {"name": "PBE+U (U = 3.9 eV on Mn)", "program": "dft", "in_general": "The crystal is relaxed with density functional theory in a plane-wave PAW code, using PBE+U, with spin. That is PBE, a GGA functional, with Dudarev's U of 2.4 eV on V, 2.8 eV on Cr, 3.9 eV on Mn, 3.5 eV on Fe, 3.32 eV on Co, 6.2 eV on Ni, 4.38 eV on Mo and 6.2 eV on W. DFT starts from a learned potential's guess (PET-MAD or PET-OMat) where that lies near the starting structure, and from the starting structure too where the guess goes far. A few collinear magnetic orders are tried wherever a moment survives, and the relaxation keeps the starting symmetry unless such an order, or an order of the orbitals, lowers it. All this is at 0 K, for perfectly ordered crystals, without zero-point energy, spin–orbit coupling or long-range dispersion forces. Each U acts on the metal's d orbitals, made orthogonal to its neighbours' orbitals. The values are those that Wang et al. use (2021, Sci. Rep. 11, 15496), but we refitted V's, Cr's and Fe's to measured enthalpies, since theirs act on other orbitals and are too strong on these. With a U the d electrons can settle in several states. So where a magnetic ion's electrons have a choice of orbitals, or a magnet has little or no gap, the DFT code searches for the lowest state within the cell. Where its orbitals have less symmetry than the crystal, the atoms are free to follow.", "caveats": ["Spin–orbit coupling, which is left out, may narrow or close this gap. In our tests on 186 insulators with lead, pooled over methods from PBE and r²SCAN to hybrids and G₀W₀, it took 0.3 eV off the gap in the median, and up to 1.4.", "The reference energies of O₂, F₂, Cl₂ and each metal with a U, and most values of U, were fitted to measured formation enthalpies, which may have included this crystal's."]}, "structure": {"cell": {"a": 13.107, "c": 5.232}, "sites": [["Pb", "8e", 0.0005, 0.3269, 0.2045], ["Pb", "8e", 0.0785, 0.1244, 0.7546], ["Mn", "8e", 0.197, 0.7737, 0.764], ["O", "8e", 0.0617, 0.7773, 0.9036], ["O", "8e", 0.086, 0.1881, 0.3446], ["O", "8e", 0.1447, 0.7219, 0.4377], ["O", "8e", 0.1736, 0.2583, 0.9234]], "relaxed_in": "PBE+U (U = 3.9 eV on Mn)", "starting_structure": "a measured one from the Crystallography Open Database", "before_relaxation": {"space_group": "P-42_1c", "cell": {"a": 12.773, "c": 5.142}, "sites": [["Pb", "8e", 0.007, 0.3308, 0.2039], ["Pb", "8e", 0.0776, 0.1221, 0.7563], ["Mn", "8e", 0.1959, 0.7719, 0.7633], ["O", "8e", 0.055, 0.772, 0.928], ["O", "8e", 0.082, 0.186, 0.38], ["O", "8e", 0.138, 0.713, 0.445], ["O", "8e", 0.165, 0.251, 0.945]]}}, "values": {"volume_Å3_per_atom": 16.05, "density_g_per_cm3": 7.88, "formation_energy_eV_per_atom": -1.545, "band_gap_eV": 0.85, "least_direct_gap_eV": 0.96, "magnetic_order": "ferromagnetic", "net_spin_moment_μB_per_formula_unit": 3.0, "largest_atomic_spin_moment_μB": 2.78}, "measured": ["Measured at an unlisted temperature: a = 12.773 Å and c = 5.142 Å (Teichert and Müller-Buschbaum, Zeitschrift für anorganische und allgemeine Chemie, 1991; COD 2002499). The relaxed volume is 7.1% larger. In the measured cell, the relaxed fractional coordinates put every atom within 0.20 Å of its measured place."], "notes_on_the_results": {"notes": ["Relaxed Pb₂MnO₄: space group P-42_1c, 56 atoms in the primitive cell, 16.05 Å³ per atom, 7.88 g/cm³", "Neighbours: Pb1 has 4 O (3 at 2.24 to 2.35 and 1 at 2.85 Å) [PbO₃ trigonal pyramid; 1 more O at 3.25 Å]. Pb2 has 5 O (3 at 2.30 to 2.38 and 2 at 2.73 to 2.82 Å) [2 more O at 3.15 to 3.20 Å]. Mn has 6 O at 1.92 to 1.97 Å [MnO₆ octahedron, angles 80 to 99°]. O1 has 1 Mn at 1.92 Å and 3 Pb (1 at 2.24, 1 at 2.38 and 1 at 2.73 Å). O2 has 1 Mn at 1.93 Å and 2 Pb at 2.26 and 2.30 Å. O3 and O4 have 2 Mn at 1.95 to 1.97 Å (99° apart) and 2 Pb (1 at 2.33 to 2.35 and 1 at 2.82 to 2.85 Å). The shortest Mn–Mn distance is 2.98 Å, Pb–Mn 3.32 Å and Pb–Pb 3.65 Å.", "DFT ends in this structure both from the starting structure and from a learned potential's guess.", "Formation energy: −1.545 eV per atom, from fcc Pb (space group Fm-3m), Mn's fitted energy and O₂'s fitted energy.", "Magnetism: undecided, since the lowest states are too close to rank with confidence. One has opposed spins and no net moment, and the results here are for another, which is ferromagnetic, with a net moment of 3.00 μB per formula unit (μ₀M = 0.311 T). The moments within atomic spheres, whose radii are about 0.4 of each atom's shortest bond and so grow with it, are Mn 2.78, O1 −0.04, O2 −0.04, O3 −0.07, O4 −0.10 μB.", "This is the lowest state found from 31 collinear starts. On the structure relaxed from parallel spins, rougher runs with fewer k-points give the states these energies in meV per Mn, by the share of Mn–Mn pairs that are opposed: parallel, 0; none at 2.98 Å, half at 6.08 Å and half at 6.58 Å, +0.8; none at 2.98 Å, all at 6.08 Å and all at 6.58 Å, +2.5; 1/4 at 2.98 Å, 1/4 at 6.08 Å and 1/4 at 6.58 Å, +3.3; all at 2.98 Å, half at 6.08 Å and half at 6.58 Å, +12.0. With the full k-points, and relaxed only where that promised a gain, the best other state lies 0.8 meV per Mn higher. The gap depends on the order: in PBE+U and on the same k-points, the other state, with opposed spins and no net moment, has a gap that is 0.28 eV wider. In the rougher runs, an opposed order at +0.9 meV per Mn has a gap in PBE+U that is 0.35 eV wider than parallel spins'. The list leaves out further states, from +3.6 up.", "Occupations of the d shells' natural orbitals, out of 1 for each spin, with U = 3.9 eV on Mn: Mn, majority 0.99 × 3, 0.55 × 2 and minority 0.30 × 2, 0.11, 0.10 × 2.", "Band gap (PBE+U): 0.85 eV, indirect, from Γ to a point near k = (0, 0, 0.36). Both edges belong to the majority spin. The least direct gap within one spin is 0.96 eV, at a point near k = (0, 0, 0.32). Spin–orbit coupling, which is left out, may narrow or close this gap. In our tests on 186 insulators with lead, pooled over methods from PBE and r²SCAN to hybrids and G₀W₀, it took 0.3 eV off the gap in the median, and up to 1.4. Here k is in the reciprocal axes of the conventional cell."]}, "run_times": {"this_calculation": ["The learned potential PET-OMat, first guess at the structure, which DFT may not use (56 atoms): 12 s on 4 vCPUs (AMD EPYC).", "PBE+U single point, 10 runs (56 atoms): from 2.7 min (12 k-points, light settings) to 4.7 min (12 k-points, spin-polarised) on 4 vCPUs (Intel Xeon), summing to 37 min.", "PBE+U single point, 37 runs (spin-polarised): from 19 s (56 atoms, 12 k-points, light settings) to 5.7 min (112 atoms, 20 k-points) on 16 vCPUs, summing to 41 min.", "PBE+U relaxation, 2 runs (56 atoms, 24 k-points, spin-polarised, 6 steps): 85 s to 1.9 min each on 16 vCPUs.", "PBE+U search for the lowest filling of the orbitals (56 atoms, 4 k-points, spin-polarised, light settings): 3.7 min on 4 vCPUs (Intel Xeon).", "PBE+U single point with band energies, 2 runs (56 atoms, 40 k-points, spin-polarised): 2.0 min (bands at 34 k-points) and 2.3 min (bands at 20 k-points) on 16 vCPUs (Intel Xeon).", "Together these used 16 vCPU-hours."]}}